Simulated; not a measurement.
{"series": "Scattering at CuAl(001), ending in Al that lies 0.22 Å above the next layer, of Al (cut 1), with about 8 annealed adsorbed atoms on each nm²", "what_changes": "the element", "about": "These values are gathered from the members' own records, and the series may have further members that aren't given here. A pair of members is compared in the methods that have both. The methods disagree on it if two put it in opposite orders, each by more than any stated margin, and it's otherwise too close to tell if one is within that margin. Signs are counted likewise. A percentage is null where the mean size is within the margin. Agreement between methods doesn't show that they're right.", "quantities": [{"quantity": "drift_lost", "methods_and_checks": ["Plane-wave PAW DFT in the DFT code gave the probabilities with which the face reflects each Bloch state at the Fermi level of a half-infinite crystal into each other one. Boltzmann's equation then gave what that costs a current along the face, with the crystal's own band velocities and one mean free path for all states. Nothing is fitted. Structures were relaxed in r²SCAN (with rVV10 under a sheet), in cells about 1 nm wide, but for steps and ordered layers. A learned potential first relaxed any defects and roughness, and annealed or melted any cover that was laid at random, which may have ordered. All methods share those structures. Faces and their endings were chosen by their geometry, and not by their energies. drift_lost is 0 for a face that keeps every electron's velocity along it, and 1 for a diffuse one, and it passes 1 where electrons are turned back. One minus it is the specularity that gives a thick film the same resistivity under Fuchs' boundary condition on this crystal's own Fermi surface. That isn't the one that the free-electron formula would fit, nor the share that keeps its wavevector. The added resistivity times the thickness is for one such face on a film that is much thicker than the mean free path, and doesn't depend on that path. Both are means over the current's directions in the face, unless one is named. A point defect's cross-section is the rise in drift_lost over the flat bare face's, times the area for each defect. The atoms are frozen. Left out are roughness on scales beyond the cell, any conduction by surface states or by a covering layer itself, collisions while an electron lingers at the face, and a thin film's own quantised bands. This method missed its lab check. The main method differed from 14 measured rises in resistivity of thin single-crystal films, of 6 elemental metals, by a factor of 1.8 on average (all too low), with a guessed roughness or cover and the other face diffuse. In the one magnet it was over fourfold too low. It differed from 12 measured effects of covering or roughening a face by a factor of 2.0 on average, and on differences between one metal's covers did hardly better than predicting none. Nearly all of those measurements are from one laboratory. No compound has a firm check. Earlier calculations of scattering at faces missed too. For adsorbates in eight small cells, a cutoff of 570 eV, a thicker slab and a denser self-consistent mesh each moved drift_lost by at most 1.5%, four times the summed k-points by at most 3% (but one bare face's by 7%), and a deeper and finer relaxation by at most 6%. Cells 1.5 times as wide moved it by at most 3% for four rough faces and by +13% for an oxidised one, and raised four lone adsorbates' cross-sections by 0 to 23%. A smearing of 0.2 eV can itself change a face's reflections. Quantum wave packets, in tight-binding models fitted to DFT, were run on wide unrelaxed films 4 to 10 nm thick, with a lifetime of 15 fs. Their rise over the bulk's resistivity was the following multiple of this model's for the same finite film: 1.07 to 1.4 for rough Cu(111) and Cu(100), 1.4 to 1.6 for rough Rh(111), 1.6 to 2.4 for rough Mo(100), 0.8 to 0.9 for flat Cu(111), 1.2 to 1.3 for flat Rh(111), and 1.6 to 1.9 for flat Mo(100). On flat Cu(100) they gave a rise of 2 to 4%, where this model gives under 0.5%."], "members": [{"member": "flat and bare", "note": "In this cell the flat bare face is reconstructed, with its outermost atoms 0.42 Å rms off the crystal's period. It may differ in another cell or when warm.", "r²SCAN": 0.568, "PBEsol": 0.559, "LAK": 0.572}, {"member": "about 8 O atoms on each nm², laid at random and annealed", "note": "In this cell the flat bare face is reconstructed, with its outermost atoms 0.42 Å rms off the crystal's period. It may differ in another cell or when warm. Its two samples' drift_lost differs by 0.07.", "r²SCAN": 0.821, "PBEsol": 0.818, "LAK": 0.817}], "agreement": {"margin": 0.02, "all methods": {"on_each_member's_sign": {"agree": 2, "disagree": 0}, "on_each_pair's_order": {"agree": 1, "disagree": 0}}, "PBEsol against r²SCAN": {"on_each_member's_sign": {"agree": 2, "disagree": 0}, "on_each_pair's_order": {"agree": 1, "disagree": 0}, "mean_difference": -0.006, "mean_absolute_difference_as_percent_of_the_mean_size": 0.9, "mean_absolute_difference_in_changes_between_members_as_percent_of_their_mean_size": 2.4}, "LAK against r²SCAN": {"on_each_member's_sign": {"agree": 2, "disagree": 0}, "on_each_pair's_order": {"agree": 1, "disagree": 0}, "mean_difference": 0.0, "mean_absolute_difference_as_percent_of_the_mean_size": 0.6, "mean_absolute_difference_in_changes_between_members_as_percent_of_their_mean_size": 3.2}}}]}